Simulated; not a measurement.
{"formula": "ZnPt3O6", "space_group": "Cmmm", "property": "surface energy and band edges", "of": {"face": "(0 2 1)", "termination": "2 O, with O at 0.14 Å beneath it as cut"}, "method": {"name": "r²SCAN on a slab, with HSE06 for the band edges that are marked so", "program": "dft", "known_error": "In our tests on ten faces, ionisation energies were on average 0.4 eV off in HSE06 and 0.8 in r²SCAN, and up to 1.1 and 1.7 too low (MgO), and seven faces' affinities 0.3 and 0.4 eV off on average, and up to 0.9 and 1.2; the surface energy is untested."}, "notes": ["The band edges are the crystal's own, and leave out the face's states in the gap.", "The cut breaks 9.5 Pt–O (2.02 Å) and 4.8 Zn–O (2.17 Å) bonds per nm², for the two new faces together.", "The slab is bare and stoichiometric. A learned potential (PET-OMat) chose its cut and starting positions, from which r²SCAN relaxed it, with its middle held. A reconstruction may have been missed.", "The values leave out spin–orbit coupling.", "The remaining notes are on the crystal's structure and ground state.", "The gap of an oxide of Zn, Cd, In or tetravalent Sn in r²SCAN is often half the real one."], "values": {"surface_energy_J_per_m2": 1.36, "ionisation_energy_eV": 5.65, "electron_affinity_eV": 5.09, "ionisation_energy_hse06_eV": 5.97, "electron_affinity_hse06_eV": 4.74, "gap_at_face_eV": 0.0, "empty_surface_states_below_conduction_bottom_eV": 0.55, "tensile_surface_stress_averaged_over_directions_N_per_m": 2.1, "outer_atoms_move_out_from_slab_middle_A": {"O": 0.04}}, "structure": {"cell": {"a": 7.112, "b": 9.937, "c": 3.173}, "sites": [["Zn", "2a", 0, 0, 0], ["Pt", "2b", 0.5, 0, 0], ["Pt", "4f", 0.25, 0.25, 0.5], ["O", "4j", 0, 0.1493, 0.5], ["O", "8p", 0.211, 0.3722, 0]], "relaxed_in": "r²SCAN", "starting_structure": "a calculated one from the Materials Project", "slab": {"atoms": 60, "thickness_A": 16.0, "surface_cell": {"a": 6.88, "b": 6.88, "gamma": 117.8}}}, "ground_state": {"method": "r²SCAN", "program": "dft", "energy_above_hull_meV_per_atom": 0, "magnetic_order": "none"}, "run_times": {"this_property": ["The learned potential PET-OMat, first guess at the structure, which DFT may not use (10 atoms): 9 s on 4 vCPUs (AMD EPYC).", "The learned potential PET-OMat, screening and relaxations of candidate slabs, 3 runs (at most 128 atoms): from 88 s (1 face) to 6.7 min (13 faces) on 16 vCPUs, summing to 10 min.", "r²SCAN relaxation in a fixed cell, 8 runs (cell with vacuum): from 24 s (40 atoms, 16 k-points, 7 steps) to 2.2 min (80 atoms, 36 k-points, 5 steps) on 16 vCPUs (AMD EPYC), summing to 9.1 min.", "r²SCAN single point, 15 runs: from 9 s (10 atoms, 1,701 k-points) to 3.0 min (80 atoms, 72 k-points, cell with vacuum) on 16 vCPUs (AMD EPYC), summing to 14 min.", "r²SCAN single point, 4 runs: from 10 s (10 atoms, 270 k-points) to 26 s (40 atoms, 9 k-points, cell with vacuum) on 4 vCPUs (AMD EPYC), summing to 58 s.", "r²SCAN single point with band energies (60 atoms, 25 k-points, bands at 13 k-points, cell with vacuum): 40 s on 16 vCPUs (AMD EPYC).", "r²SCAN single point with band energies (10 atoms, 150 k-points, bands at 1 k-point): 8 s on 4 vCPUs (AMD EPYC).", "HSE06 single point with band energies (10 atoms, 150 k-points, bands at 4 k-points): 28 s on 16 vCPUs (AMD EPYC).", "HSE06 single point, 2 runs (40 atoms, cell with vacuum): 6.2 min (9 k-points) and 22 min (16 k-points) on 16 vCPUs (AMD EPYC).", "HSE06 single point, unfinished (60 atoms, 12 k-points, cell with vacuum): 5.0 h on 16 vCPUs (AMD EPYC).", "Together these used 97 vCPU-hours.", "These runs were for 5 cuts of its faces together."]}}